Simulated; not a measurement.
{"material": "amorphous Si₅₇Mg₄₃ oxide", "nominal_atomic_percent": {"Mg": 16.73, "O": 61.09, "Si": 22.18}, "how_its_cells_were_made": "The learned potential PET-MAD-S 1.6 cooled 6 melts of about 99 atoms (starting temperature 3700 to 4200 K) at 81 to 93 K/ps, with its pressure corrected to DFT's, to 45% of their starting temperature, and then to 300 K in a few ps. VASP, in r²SCAN+rVV10 without spin, then relaxed each glass's atoms and volume at 0 K. Springs kept the hot anions from pairing. So fast a quench leaves more disorder than a real glass has, and the composition may really crystallise or unmix.", "cell": "Number 6 of 6. One cell's values scatter about the glass's.", "atoms_in_the_cell": {"Mg": 17, "O": 61, "Si": 22}, "structure": {"method": "A learned potential's quench, last relaxed in r²SCAN+rVV10 by our DFT code.", "cubic_cell_side_angstrom": 10.862, "positions_angstrom": {"Mg": [[7.52, 5.4, 3.6], [5.44, 10.13, 7.55], [1.68, 9.83, 3.11], [2.08, 2.15, 8.56], [2.3, 2.8, 1.51], [7.23, 4.12, 0.64], [7.8, 2.13, 7.96], [10.01, 9.65, 1.99], [5.48, 1.56, 1.76], [7.0, 2.66, 4.54], [0.81, 10.15, 5.94], [2.24, 9.83, 8.45], [10.48, 3.16, 9.89], [3.82, 0.15, 4.61], [6.83, 9.7, 10.77], [9.87, 3.42, 2.44], [6.27, 6.97, 0.71]], "O": [[5.03, 2.85, 5.18], [6.96, 0.67, 0.64], [1.43, 8.01, 9.71], [3.38, 6.92, 5.76], [7.9, 5.82, 1.61], [4.65, 4.5, 9.2], [0.35, 0.05, 4.13], [6.32, 0.97, 3.49], [4.28, 0.23, 0.83], [0.83, 3.72, 8.45], [3.05, 0.51, 9.3], [0.69, 2.48, 2.72], [1.64, 6.74, 1.28], [8.9, 9.4, 0.37], [9.66, 1.82, 8.56], [6.87, 6.79, 4.66], [2.42, 1.49, 4.47], [9.83, 6.96, 0.14], [4.68, 0.6, 6.32], [5.8, 2.57, 7.68], [5.5, 5.18, 0.64], [2.93, 4.19, 0.4], [10.72, 2.41, 5.18], [7.28, 0.19, 7.62], [2.57, 9.46, 5.21], [0.29, 8.36, 2.88], [3.28, 2.78, 7.27], [8.67, 0.19, 2.56], [7.62, 8.85, 6.24], [10.06, 4.58, 6.5], [7.12, 9.22, 3.68], [3.67, 9.9, 2.94], [4.95, 2.1, 10.2], [7.35, 7.77, 10.14], [1.56, 6.35, 3.96], [1.11, 0.67, 7.45], [3.79, 8.98, 7.54], [0.38, 6.23, 8.06], [1.16, 2.01, 10.68], [1.75, 4.93, 6.17], [9.69, 1.33, 0.44], [9.68, 4.28, 0.49], [8.9, 4.0, 4.09], [3.62, 6.61, 10.4], [9.76, 10.43, 7.06], [8.17, 2.77, 6.14], [5.17, 8.82, 5.41], [4.08, 2.69, 2.56], [0.96, 8.75, 7.34], [2.98, 8.88, 0.64], [9.71, 8.22, 8.85], [7.15, 3.38, 9.64], [8.22, 0.25, 5.11], [5.56, 8.76, 1.22], [5.47, 10.34, 9.49], [10.39, 5.79, 2.45], [0.77, 10.59, 1.35], [3.55, 4.79, 4.18], [0.13, 10.66, 9.6], [8.0, 2.69, 1.84], [6.12, 4.09, 3.4]], "Si": [[0.78, 6.85, 2.66], [0.6, 4.82, 7.31], [9.46, 5.76, 1.1], [0.87, 1.63, 4.13], [6.67, 8.3, 4.99], [4.55, 2.18, 6.61], [9.5, 3.43, 5.52], [4.19, 9.56, 1.47], [10.53, 0.52, 8.17], [8.3, 1.22, 1.27], [8.21, 10.34, 6.55], [2.57, 5.73, 5.05], [3.63, 8.5, 6.01], [0.33, 0.65, 0.14], [2.38, 7.5, 0.06], [4.1, 5.05, 10.66], [5.61, 3.21, 9.17], [0.36, 7.77, 8.44], [8.93, 8.11, 10.26], [4.6, 3.64, 3.77], [4.43, 0.55, 10.07], [7.5, 10.77, 3.7]]}}, "density": {"method": "The volume that VASP's r²SCAN+rVV10 gave after the learned potential's quench.", "known_error": "It was 4% from the measured density (root mean square) in 45 oxide glasses and dense films.", "g_per_cm3": 2.6}, "thermal_conductivity": {"method": "Calculated by the harmonic theory of Allen and Feldman, in r²SCAN+rVV10 without spin, by our plane-wave PAW DFT code. That relaxed the cell's atoms again at its volume, to 0.003 eV/Å, and found its force constants by perturbation theory, at 500 eV and Γ. They were interpolated to 4×4×4 wavevectors, with the long-ranged forces of the Born charges. A mode's diffusivity sums its couplings to the others by the heat flux, and we gave that sum's delta function a Gaussian's standard deviation of 1.4 meV, which is four spacings of the lower half of the modes. The modes have Bose–Einstein statistics, and the structure is frozen at every temperature. Anharmonicity, the long free paths of sound waves, any electrons' heat and a film's interfaces are left out.", "known_error": "It usually reads low, and it failed its check on films. For about 55 bulk oxide glasses at room temperature, it gave a median 0.8 of the measured value, and 0.65 to 1.1 for eight in ten. About a quarter of those were measured as diffusivities, which we multiplied by our own heat capacities. For 19 oxide and nitride films the median was 0.8 too, but that range was 0.5 to 1.6, and it predicted the changes between one laboratory's films no better than assuming none. In–Zn and In–Ga–Zn oxides read 0.45 to 0.75, and no oxide of Hf or Zr could be checked. Other temperatures are nearly unchecked, and the cold values can be much lower still, as Si₃N₄'s was at 100 K.", "at_300_k_w_per_m_k": 1.07, "along_x_y_and_z_at_300_k_w_per_m_k": [1.09, 1.09, 1.04], "by_temperature_w_per_m_k": {"100 K": 0.516, "150 K": 0.739, "200 K": 0.892, "250 K": 0.997, "300 K": 1.07, "400 K": 1.17, "500 K": 1.23, "600 K": 1.27}}, "dielectric_response": {"method": "Perturbation theory in r²SCAN+rVV10 by our DFT code, on a shifted 2×2×2 mesh, with the ions' part from the harmonic modes at Γ. One soft mode can dominate that part in a cell.", "known_error": "These weren't themselves checked against measurements. In 356 oxide cells both constants were a median 2% above those of a method in VASP, whose static constant erred by about 25% against measured oxides. That one was 1.6 to 1.8 times too high for five of nine films with much La or Zr, and only 0.4 to 0.6 of the four highest measured constants, those of Nb₂O₅, SrTa₂O₆, LaLuO₃ and a bismuth borate.", "electronic_dielectric_constant": 2.43, "static_dielectric_constant": 6.79, "mean_born_charges_e": {"Mg": 2.01, "O": -1.68, "Si": 3.1}}, "run_times": ["r²SCAN+rVV10 relaxation, perturbation theory with a field and Allen–Feldman sums in our DFT code (100 atoms): 398 s on 16 vCPUs (AMD EPYC)."]}